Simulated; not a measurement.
{"formula": "Au3Sn3Sb", "space_group": "P2_1/m", "property": "Mössbauer parameters", "of": {"nucleus": "197Au"}, "method": {"name": "r²SCAN", "program": "dft", "known_error": "Those of linear gold(I) were 11 to 38% too small, and those of square-planar gold(III) up to 1.9 mm/s off, most of all where the measured one is near zero."}, "notes": ["Spin–orbit coupling is left out, which can move the gradients at and beside Au, Sn and Sb. In our tests it moved some heavy elements' by next to nothing, and Bi's in Bi₂Se₃ by over half.", "The line was fitted to shifts from −1.47 to +2.45 mm/s, so one outside that range may be further off."], "values": {"sites": {"Au1": {"isomer_shift_mm_per_s": null, "quadrupole_splitting_mm_per_s": -1.72, "Vzz_1e21_V_per_m2": -16.2, "asymmetry": 0.04, "Vzz_axis": "at 29° to its shortest bond (to Sn)"}, "Au2": {"isomer_shift_mm_per_s": null, "quadrupole_splitting_mm_per_s": -1.13, "Vzz_1e21_V_per_m2": -10.4, "asymmetry": 0.41, "Vzz_axis": "at 41° to its shortest bond (to Sn)"}, "Au3": {"isomer_shift_mm_per_s": null, "quadrupole_splitting_mm_per_s": 0.9, "Vzz_1e21_V_per_m2": 8.26, "asymmetry": 0.44, "Vzz_axis": "along b"}}}, "structure": {"cell": {"a": 7.707, "b": 5.309, "c": 8.86, "beta": 101.65}, "sites": [["Au", "2e", 0.0584, 0.25, 0.1878], ["Au", "2e", 0.5995, 0.25, 0.6007], ["Au", "2e", 0.684, 0.25, 0.1362], ["Sn", "2e", 0.4115, 0.25, 0.3032], ["Sn", "2e", 0.4228, 0.25, 0.8617], ["Sn", "2e", 0.8601, 0.25, 0.8817], ["Sb", "2e", 0.9045, 0.25, 0.4502]], "relaxed_in": "r²SCAN", "starting_structure": "a calculated one from the Alexandria database"}, "ground_state": {"method": "r²SCAN", "program": "dft", "energy_above_hull_meV_per_atom": 100, "magnetic_order": "none"}, "notes_on_the_results": {"notes": ["The parameters are for atoms at rest. Velocities are for the γ ray of 77.3 keV. The splitting has the sign of eQVzz, for the ground level's tabulated quadrupole moment Q of +547 mb (Stone, IAEA, INDC(NDS)-0833, 2021). A site's number counts its element's sites in the structure's order.", "At Au1 the isomer shift comes out as +3.61 mm/s.", "At Au2 the isomer shift comes out as +3.45 mm/s.", "At Au3 the isomer shift comes out as +3.13 mm/s.", "By Löwdin's projections in the DFT code, Au1's d orbitals hold 9.64 electrons, and dxy + dx²−y² − (dxz + dyz)/2 − dz² is 0.00, with z along the axis of Vzz; Au2's d orbitals hold 9.63 electrons, and dxy + dx²−y² − (dxz + dyz)/2 − dz² is +0.03, with z along the axis of Vzz; Au3's d orbitals hold 9.59 electrons, and dxy + dx²−y² − (dxz + dyz)/2 − dz² is −0.01, with z along the axis of Vzz. These counts move charge from anions to cations, so they compare only between sites with like neighbours, and to about 0.03 electron. A positive imbalance makes Vzz more positive, but uneven p orbitals, which aren't counted, often outweigh it.", "The isomer shift is against a source in Pt, from the density at the nucleus by a straight line that is fitted to the measured shifts of 12 sites. It misses those by nearly a fifth of their range, so the shift isn't given as a value."]}, "run_times": {"this_property": ["r²SCAN single point with electric field gradients (14 atoms, 504 k-points): 39 s on 16 vCPUs (Intel Xeon).", "r²SCAN single point with electric field gradients on a coarser k-mesh as a check (14 atoms, 252 k-points): 1.9 min on 4 vCPUs (Intel Xeon).", "r²SCAN single point (14 atoms, 252 k-points): 16 s on 16 vCPUs (AMD EPYC).", "Together these used 22 vCPU-minutes."]}}